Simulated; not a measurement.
{"formula": "C4H5ON2Br", "space_group": "P-1", "property": "electric field gradients and quadrupole couplings", "method": {"name": "r²SCAN+rVV10", "program": "dft", "known_error": "In our tests on 74 crystals, 83 quadrupole couplings of various elements lay typically 10% from the measured ones, and within 25% four times in five, though small ones can be far off."}, "notes": ["The gradients are for atoms at rest. Vzz is the tensor's principal value of largest size. A coupling is the size of eQVzz/h, for the isotope's tabulated quadrupole moment Q (Stone, IAEA, INDC(NDS)-0833, 2021). A site's number counts its element's sites in the structure's order.", "Our tests had no ²H, and no ¹⁴N in a molecule. Where water or a CH₃, NH₃ or NH₄ group turns, a measured coupling is an average, and can be far smaller.", "The remaining notes are on the crystal's structure and ground state.", "In a crystal of molecules, the gap in r²SCAN+rVV10 was typically 35 to 45% narrower than by G₀W₀ in our tests."], "values": {"sites": {"C1": {"Vzz_1e21_V_per_m2": 3.25, "asymmetry": 0.08}, "C2": {"Vzz_1e21_V_per_m2": -3.29, "asymmetry": 0.26}, "C3": {"Vzz_1e21_V_per_m2": 1.97, "asymmetry": 0.46}, "C4": {"Vzz_1e21_V_per_m2": 1.17, "asymmetry": 0.13}, "H1": {"Vzz_1e21_V_per_m2": 2.79, "asymmetry": 0.03, "isotope": "2H", "quadrupole_coupling_size_MHz": 0.193, "highest_NQR_line_MHz": 0.146}, "H2": {"Vzz_1e21_V_per_m2": 3.09, "asymmetry": 0.2, "isotope": "2H", "quadrupole_coupling_size_MHz": 0.214, "highest_NQR_line_MHz": 0.171}, "H3": {"Vzz_1e21_V_per_m2": 2.85, "asymmetry": 0.04, "isotope": "2H", "quadrupole_coupling_size_MHz": 0.197, "highest_NQR_line_MHz": 0.15}, "H4": {"Vzz_1e21_V_per_m2": 2.68, "asymmetry": 0.03, "isotope": "2H", "quadrupole_coupling_size_MHz": 0.185, "highest_NQR_line_MHz": 0.14}, "H5": {"Vzz_1e21_V_per_m2": 3.74, "asymmetry": 0.17, "isotope": "2H", "quadrupole_coupling_size_MHz": 0.258, "highest_NQR_line_MHz": 0.205}, "O": {"Vzz_1e21_V_per_m2": 17.4, "asymmetry": 0.5, "isotope": "17O", "quadrupole_coupling_size_MHz": 10.8, "highest_NQR_line_MHz": 3.1}, "N1": {"Vzz_1e21_V_per_m2": 13.2, "asymmetry": 0.08, "isotope": "14N", "quadrupole_coupling_size_MHz": 6.5, "highest_NQR_line_MHz": 5.01}, "N2": {"Vzz_1e21_V_per_m2": -8.85, "asymmetry": 0.34, "isotope": "14N", "quadrupole_coupling_size_MHz": 4.37, "highest_NQR_line_MHz": 3.66}, "Br": {"Vzz_1e21_V_per_m2": 79.0, "asymmetry": 0.02, "Vzz_axis": "towards a neighbouring C", "isotope": "79Br", "quadrupole_coupling_size_MHz": 590, "highest_NQR_line_MHz": 295}}}, "structure": {"cell": {"a": 6.25, "b": 7.079, "c": 7.188, "alpha": 93.84, "beta": 99.32, "gamma": 116.56}, "sites": [["C", "2i", 0.0406, 0.1065, 0.2551], ["C", "2i", 0.1399, 0.0988, 0.7867], ["C", "2i", 0.2514, 0.0984, 0.3548], ["C", "2i", 0.3993, 0.1951, 0.8845], ["H", "2i", 0.4169, 0.1499, 1.0264], ["H", "2i", 0.3887, 0.7662, 0.5117], ["H", "2i", 0.4843, 0.3686, 0.8982], ["H", "2i", 0.5017, 0.1407, 0.8045], ["H", "2i", 0.5183, 0.4034, 0.3791], ["O", "2i", 0.0503, 0.2272, 0.7189], ["N", "2i", 0.201, 0.8979, 0.3695], ["N", "2i", 0.4724, 0.2663, 0.4338], ["Br", "2i", 0.014, 0.3511, 0.2064]], "relaxed_in": "r²SCAN+rVV10", "starting_structure": "a measured one from the Crystallography Open Database"}, "ground_state": {"method": "r²SCAN+rVV10", "program": "dft", "energy_above_hull_meV_per_atom": 396, "magnetic_order": "none"}, "notes_on_the_results": {"notes": ["By Löwdin's projections, Br's p orbital along the axis of Vzz holds 1.16 electrons, and the two across it 1.94 each on average. These counts move charge from anions to cations, so they compare only between sites with like neighbours, and to about 0.03 electron. In our tests such counts followed large changes of a gradient, but not always those of about 10%.", "The remaining notes are on the crystal's structure and ground state.", "Its volume ends 8% smaller than in the measured structure from which it began. The calculation leaves out thermal and zero-point expansion."]}, "run_times": {"this_property": ["r²SCAN+rVV10 single point with electric field gradients (26 atoms, 168 k-points): 11 s on 16 vCPUs (AMD EPYC).", "r²SCAN+rVV10 single point (26 atoms, 168 k-points): 20 s on 16 vCPUs (AMD EPYC).", "Together these used 8.3 vCPU-minutes."]}}